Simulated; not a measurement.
{"formula": "PrCo2As2", "space_group": "I4/mmm", "property": "relaxed structure and formation energy", "method": {"name": "r²SCAN", "program": "our DFT code", "known_error": "On magnetic metals in our tests, it missed measured formation enthalpies by 0.08 eV per atom and volumes by 2% on average. Its competing phases and elements may have used one too. Put on one zero, their energies agreed within 0.13 meV per atom in nine of ten, but about one magnetic run in fifty ended in another state."}, "notes": ["A learned potential took the relaxation's first steps, and DFT finished it. No distortion of lower symmetry was looked for, except any that an order of spins or orbitals brings, so the crystal may be unstable against one.", "The hull is built from a list of measured and predicted phases of these elements, in the same method. Most of those were relaxed by a learned potential and then loosely by DFT, which in a few left the potential's cell as it was.", "The states at the Fermi level are averaged over about 0.1 eV.", "Pr is calculated as trivalent, with its 4f electrons held in the core, so their moment and levels are left out. Its PAW file is pslibrary's, regenerated with an added f projector that was set by agreement with VASP.", "Holding 4f in the core leaves false steps in formation energy from one lanthanide to the next. The energy above the hull mostly cancels these steps. r²SCAN puts the magnetic metals Cr, Fe and Co too low in energy beside many of their compounds, so one that has been made can seem unstable, most of all where that element is among its competing phases. In our tests, the formation energies of CoSb, Co₂P, Zr₂Co, HfCo₂, FeGe, FeSi and Cr₃Si lay about 0.1 to 0.2 eV per atom above measured ones, but those of Pt's alloys with Cr or Fe (CrPt₃, FePt, FePt₃ and Fe₃Pt) lay about as far below. A frozen 4f shell overstates the lanthanides' contraction.", "r²SCAN can give a metal moments that are too large, or that the real one lacks, and can choose the wrong order."], "caution": "Some of these results are doubtful; see the notes after them.", "values": {"formation_energy_eV_per_atom": -0.726, "energy_above_hull_meV_per_atom": 65, "band_gap_eV": 0.0, "states_at_fermi_level_per_eV_per_atom": 0.42, "unenhanced_sommerfeld_coefficient_mJ_per_K2_per_mol_of_atoms": 0.99, "density_g_per_cm3": 8.08, "volume_Å3_per_atom": 16.79, "magnetic_order_without_4f_moments": "ferromagnetic", "kind_of_order_is_decided_in_this_method": false, "net_moment_without_4f_moments_μB_per_formula_unit": 1.91, "dimensions_of_bonding": 3, "is_polar": false, "nearest_neighbours_Å": {"Co–As": 2.33, "Pr–As": 3.19}, "neighbours": {"Pr": "8 As at 3.19 Å and 8 Co at 3.26 Å [distorted PrAs₈ cube; 2 more As at 3.70 Å]", "Co": "4 As at 2.33 Å, 4 Co at 2.86 Å and 4 Pr at 3.26 Å [CoAs₄ tetrahedron, angles 104 to 121°]", "As": "4 Co at 2.33 Å and 4 Pr at 3.19 Å"}, "lowest_mixture_of_other_formulas": [{"formula": "PrAs", "space_group": "Fm-3m", "share_of_atoms": 0.4, "formation_energy_eV_per_atom": -1.77, "structure_is_from": "the Materials Project"}, {"formula": "CoAs2", "space_group": "P2_1/c", "share_of_atoms": 0.3, "formation_energy_eV_per_atom": -0.277, "structure_is_from": "the Materials Project"}, {"formula": "Co", "share_of_atoms": 0.3}], "energy_above_that_mixture_meV_per_atom": 65}, "structure": {"cell": {"a": 4.049, "c": 10.242}, "sites": [["Pr", "2a", 0, 0, 0], ["Co", "4d", 0, 0.5, 0.25], ["As", "4e", 0, 0, 0.3617]], "relaxed_in": "r²SCAN", "before_relaxation": {"source": "a calculated one from the Materials Project", "space_group": "I4/mmm", "cell": {"a": 4.062, "c": 10.162}, "sites": [["Pr", "2a", 0, 0, 0], ["Co", "4d", 0, 0.5, 0.25], ["As", "4e", 0, 0, 0.3618]]}}, "notes_on_the_results": {"notes": ["Another state ties with parallel spins, which are shown by convention.", "Through its 8 As, Pr shares faces with 4 Pr, edges with 4 Pr and 8 Co, and corners with 16 Co. Through its 4 As, Co shares edges with 4 Pr and 4 Co, and corners with 8 Pr and 4 Co (Co–As–Co 121°).", "The formation energy is relative to double hcp Pr, ferromagnetic fcc Co (lower in r²SCAN than its usual form) and black As (not its usual form).", "Learned potentials relaxed some other structures of this formula and put them higher, and DFT didn't calculate them, so one may still be lower. The nearest is in space group P4/nmm, and is estimated to lie about 15 meV per atom higher.", "The relaxed crystal is itself among the listed phases, one from the Materials Project, and the Materials Project or the COD lists a sample in its space group.", "The magnetic order is undecided, since the lowest states are too close to rank with confidence."]}, "run_times": {"relaxation_and_ground_state": ["The learned potential PET-OMat, first guess at the structure, which DFT may not use (5 atoms): 9 s on 4 vCPUs (AMD EPYC).", "Our DFT code, r²SCAN single point, 7 runs: from 6 s (5 atoms, 128 k-points, spin-polarised) to 19 s (5 atoms, 1,125 k-points, spin-polarised) on 4 vCPUs (AMD EPYC), summing to 87 s.", "Our DFT code, r²SCAN single point, 4 runs (spin-polarised): from 13 s (10 atoms, 288 k-points, light settings) to 21 s (20 atoms, 128 k-points, light settings) on 16 vCPUs (AMD EPYC), summing to 61 s.", "Our DFT code, r²SCAN relaxation (5 atoms, 512 k-points, spin-polarised, 5 steps): 22 s on 4 vCPUs (AMD EPYC).", "Our DFT code, r²SCAN relaxation, 2 runs (spin-polarised, 5 steps): 8 s (5 atoms, 1,125 k-points) and 13 s (10 atoms, 256 k-points) on 16 vCPUs (AMD EPYC).", "Our DFT code, r²SCAN single point, 4 runs (spin-polarised, light settings): from 18 s (10 atoms, 256 k-points) to 34 s (5 atoms, 512 k-points) on 4 vCPUs (AMD EPYC), summing to 1.7 min.", "Our DFT code, r²SCAN single point with band energies (5 atoms, 1,152 k-points, bands at 284 k-points, spin-polarised): 13 s on 16 vCPUs (AMD EPYC).", "Together these used 40 vCPU-minutes."]}}